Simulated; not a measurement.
{"formula": "RbBaNpO4", "space_group": "I4mm", "property": "phonon spectrum", "method": {"name": "harmonic phonons by finite displacements in r²SCAN", "program": "The DFT code for the forces and phonopy 4.13 for the interpolation, with our own scripts for the force constants and sums", "known_error": "Our tests against measurement had no spectrum whose electrons changed their state."}, "notes": ["Wavevectors q are in the reciprocal axes of the conventional cell.", "The vibrations are calculated without spin–orbit coupling, which can shift them with such heavy atoms.", "We haven't tested the vibrations of any compound of Np, Pu, Am or Cm against measurement.", "The remaining notes are on the crystal's structure and ground state.", "A partly filled 5f shell has several states in r²SCAN, and a calculation can end in one that is up to 0.1 eV per atom above the lowest, with another gap and another ranking of the magnetic orders.", "The ground state's moments on neptunium are the spins alone, without the orbital moments that spin–orbit coupling brings. The real moments on neptunium, and their order, may be quite different, or they may vanish.", "r²SCAN puts the filled 5f levels of neptunium too high and the empty ones too low, so the real gap may be much wider than r²SCAN's, as it was by 1.5 to 2 eV in our tests of three dioxides.", "With spin–orbit coupling a gap in r²SCAN is usually too narrow, so it needn't be nearer the real one than the gap without.", "r²SCAN can choose the wrong magnetic order, or give one to a crystal that really has none."], "caution": "Some of these results are doubtful; see the notes after them.", "structure": {"cell": {"a": 4.433, "c": 13.321}, "sites": [["Rb", "2a", 0, 0, 0], ["Ba", "2a", 0, 0, 0.2912], ["Np", "2a", 0, 0, 0.6443], ["O", "2a", 0, 0, 0.4936], ["O", "2a", 0, 0, 0.7955], ["O", "4b", 0, 0.5, 0.158]], "relaxed_in": "r²SCAN", "starting_structure": "a calculated one from the Alexandria database"}, "values": {"has_imaginary_modes": null, "highest_frequency_cm-1": null, "mean_frequency_cm-1": null, "zero_point_energy_meV_per_atom": null, "vibrational_entropy_J_per_K_mol_atoms": null, "isochoric_heat_capacity_J_per_K_mol_atoms": null}, "ground_state": {"method": "r²SCAN", "program": "dft", "energy_above_hull_meV_per_atom": 0, "magnetic_order": "ferromagnetic", "kind_of_order_is_decided_in_this_method": false}, "notes_on_the_results": {"notes": ["The spectrum isn't settled, since shifts of the atoms by about 0.003 Å changed the energy or the moments by more than harmonic forces allow.", "So the following numbers, which the forces give all the same, don't count as values. They may be far off, and show neither that the crystal is stable nor that it would distort. They were found by frozen waves at 6 distinct wavevectors, interpolated by phonopy from a superlattice that is at least 8 Å across. Its magnetic state has less symmetry than its space group, as has any distortion that comes with it, which can split modes, and where it makes two kinds of one named point, the softer is listed. The lowest mode is 717i cm⁻¹ at q = (1/2, 1/2, 0).", "At Γ the optical modes are at 458i, 72, 74, 88, 94, 127, 132, 188, 198, 198, 231, 231, 250, 310, 440, 450, 530 and 600 cm⁻¹. That is without the field of a longitudinal wave, with which the highest is 676 cm⁻¹. The whole spectrum's top is 695 cm⁻¹.", "On the zone's boundary, where a wave doubles the cell, the lowest mode at each point is 717i cm⁻¹ at q = (1/2, 1/2, 0), 714i cm⁻¹ at q = (1/2, 0, 1/2) and 465i cm⁻¹ at q = (0, 0, 1).", "With every imaginary mode, which is 14.2% of all, taken as a real one of the same size, the sums over the zone give a mean frequency of 255 cm⁻¹, a zero-point energy of 47.4 meV per atom, and at 298 K an entropy of 29.6 and a heat capacity of 21.2 J/(K·mol of atoms).", "The remaining notes are on the crystal's structure and ground state.", "The magnetic order is undecided, since an order that lay near or below parallel spins in rougher runs has no final run on this structure.", "A distortion to a lower symmetry strains the crystal by up to 0.4% and shifts atoms by up to 0.04 Å, which is averaged out in the structure that is given."]}, "run_times": {"this_property": ["r²SCAN single point, 113 runs (spin-polarised): from 2.4 min (7 atoms, 480 k-points) to 30 min (14 atoms, 240 k-points) on 16 vCPUs, summing to 26 h.", "PBEsol+U single point, 5 runs (spin-polarised): from 20 s (14 atoms, 25 k-points, light settings) to 69 s (7 atoms, 288 k-points) on 4 vCPUs, summing to 3.4 min.", "PBEsol+U single point, 2 runs (14 atoms, spin-polarised): 21 s (36 k-points) and 66 s (144 k-points) on 16 vCPUs.", "PBEsol+U search for the lowest filling of the orbitals, 2 runs (14 atoms, spin-polarised, light settings): 17 s (15 k-points) and 3.4 min (12 k-points) on 4 vCPUs (Intel Xeon).", "PBEsol+U relaxation (14 atoms, 36 k-points, spin-polarised, 8 steps): 2.0 min on 16 vCPUs (Intel Xeon).", "PBEsol+U single point with band energies (7 atoms, 288 k-points, bands at 137 k-points, spin-polarised): 29 s on 16 vCPUs (Intel Xeon).", "PBEsol+U single point with band energies, 2 runs (7 atoms, 288 k-points, spin-polarised): 61 s (bands at 43 k-points) and 68 s (bands at 15 k-points) on 4 vCPUs (Intel Xeon).", "PBEsol+U DFPT permittivity and Born charges with their ground state (7 atoms, 120 k-points, spin-polarised): 3.0 min on 16 vCPUs (Intel Xeon).", "phonopy, phonon spectrum and thermal properties from given force constants (7 atoms): 3 s on 4 vCPUs (AMD EPYC).", "Together these used 425 vCPU-hours."]}}